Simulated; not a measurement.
{"formula": "Mg2VPt9", "space_group": "P4/mmm", "property": "electric field gradients and quadrupole couplings", "method": {"name": "r²SCAN", "program": "dft", "known_error": "These runs use the DFT code's usual PAW data, as the ground state did."}, "notes": ["The gradients are for atoms at rest. Vzz is the tensor's principal value of largest size. A coupling is the size of eQVzz/h, for the isotope's tabulated quadrupole moment Q (Stone, IAEA, INDC(NDS)-0833, 2021). A site's number counts its element's sites in the structure's order.", "Spin–orbit coupling is left out, which can move the gradients at and beside Pt. In our tests it moved some heavy elements' by next to nothing, and Bi's in Bi₂Se₃ by over half.", "The gradients are those of the magnetic state, whose order, uneven filling of the orbitals or slight distortion can give a site a gradient or an asymmetry that the structure's symmetry forbids. Where it makes a site's atoms differ, the largest is given. An NQR line leaves out the hyperfine field of that order, which would split it.", "The remaining notes are on the crystal's structure and ground state.", "A non-collinear magnetic order, of which none was calculated, may be lower.", "r²SCAN can give a metal moments that are too large, or that the real one lacks, and can choose the wrong order."], "caution": "Some of these results are doubtful; see the notes after them.", "values": {"sites": {"Mg": {"Vzz_1e21_V_per_m2": 0.11, "asymmetry": 0.0, "isotope": "25Mg", "quadrupole_coupling_size_MHz": 0.542, "highest_NQR_line_MHz": 0.162}, "V": {"Vzz_1e21_V_per_m2": -0.67, "asymmetry": 0.0, "isotope": "51V", "quadrupole_coupling_size_MHz": 0.843, "highest_NQR_line_MHz": 0.181}, "Pt1": {"Vzz_1e21_V_per_m2": -9.82, "asymmetry": 0.0, "Vzz_axis": "along c"}, "Pt2": {"Vzz_1e21_V_per_m2": -7.18, "asymmetry": 0.0, "Vzz_axis": "at right angles to c"}, "Pt3": {"Vzz_1e21_V_per_m2": -5.86, "asymmetry": 0.0, "Vzz_axis": "along c"}, "Pt4": {"Vzz_1e21_V_per_m2": -6.36, "asymmetry": 0.12, "Vzz_axis": "at right angles to c"}}}, "structure": {"cell": {"a": 3.912, "c": 11.741}, "sites": [["Mg", "2g", 0, 0, 0.3351], ["V", "1a", 0, 0, 0], ["Pt", "1c", 0.5, 0.5, 0], ["Pt", "2e", 0, 0.5, 0.5], ["Pt", "2h", 0.5, 0.5, 0.3314], ["Pt", "4i", 0, 0.5, 0.1612]], "relaxed_in": "r²SCAN", "starting_structure": "a calculated one from the Alexandria database"}, "ground_state": {"method": "r²SCAN", "program": "dft", "energy_above_hull_meV_per_atom": 0, "magnetic_order": "antiferromagnetic", "kind_of_order_is_decided_in_this_method": false}, "notes_on_the_results": {"notes": ["At Pt4, a coarser mesh of k-points changes the gradient by 6%.", "By Löwdin's projections in the DFT code, Pt1's d orbitals hold 8.93 electrons, and dxy + dx²−y² − (dxz + dyz)/2 − dz² is −0.01, with z along the axis of Vzz; Pt2's d orbitals hold 9.09 electrons, and dxy + dx²−y² − (dxz + dyz)/2 − dz² is +0.15, with z along the axis of Vzz; Pt4's d orbitals hold 8.99 electrons, and dxy + dx²−y² − (dxz + dyz)/2 − dz² is +0.07, with z along the axis of Vzz. These counts move charge from anions to cations, so they compare only between sites with like neighbours, and to about 0.03 electron. A positive imbalance makes Vzz more positive, but uneven p orbitals, which aren't counted, often outweigh it.", "The gradient at Pt1, Pt2, Pt3 and Pt4 is what is left of large parts that cancel.", "At Mg and V, a coarser mesh of k-points may change the gradient by up to a quarter, or by 0.04 × 10²¹ V/m² where it is small.", "We haven't compared a gradient at Pt1, Pt2, Pt3 and Pt4 with measurement, so the known error doesn't cover it.", "The remaining notes are on the crystal's structure and ground state.", "The magnetic order is undecided, since the lowest states are too close to rank with confidence."]}, "run_times": {"this_property": ["r²SCAN single point with electric field gradients (24 atoms, 512 k-points, spin-polarised): 4.5 min on 16 vCPUs (Intel Xeon).", "r²SCAN single point with electric field gradients on a coarser k-mesh as a check (24 atoms, 243 k-points, spin-polarised): 63 s on 16 vCPUs (Intel Xeon).", "r²SCAN single point (24 atoms, 400 k-points, spin-polarised): 2.8 min on 16 vCPUs (Intel Xeon).", "Together these used 2.2 vCPU-hours."]}}